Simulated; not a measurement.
{"formula": "TiRu4Sn3", "space_group": "I4/mmm", "property": "relaxed structure and formation energy", "method": {"name": "r²SCAN", "program": "dft", "known_error": "On alloys and other crystals with few anions or none in our tests, it missed measured formation enthalpies by 0.05 eV per atom and volumes by 1.5% on average. Its competing phases and elements may have used any of our builds. Put on one zero, their energies agreed within 0.13 meV per atom in nine of ten, but about one magnetic run in fifty ended in another state."}, "notes": ["A learned potential took the relaxation's first steps, and DFT finished it. No distortion of lower symmetry was looked for, except any that an order of spins or orbitals brings, so the crystal may be unstable against one.", "The values with spin–orbit coupling rest on a further run, with no atom moved. All the others leave it out.", "The hull is built from a list of measured and predicted phases of these elements, in the same method. Most of those were relaxed by a learned potential and then loosely by DFT, which in a few left the potential's cell as it was.", "In our tests the cohesive energies of 22 transition metals missed by 0.4 eV per atom on average, and a compound carries its elements' errors in proportion.", "The states at the Fermi level are averaged over about 0.1 eV.", "A label such as Sn1 counts that element's sites, in the structure's order.", "The formation energy is relative to ω-Ti (lower in r²SCAN than its usual form), hcp Ru and grey Sn.", "Our list of phases has no other structure of this formula, so none was compared.", "r²SCAN puts grey tin, the reference for Sn, about 0.1 eV per atom too far below white tin, the metal (against the real difference in Mehl et al., arXiv:2010.07168). So a metal's formation energy can be about 0.1 eV too high for each Sn atom, as our fit to measured intermetallics also finds, with a wide scatter. That changes its energy above the hull only where elemental Sn is a competing phase."], "values": {"formation_energy_eV_per_atom": -0.334, "energy_above_hull_meV_per_atom": 52, "cohesive_energy_eV_per_atom": 5.29, "band_gap_eV": 0.0, "states_at_fermi_level_per_eV_per_atom": 0.13, "unenhanced_sommerfeld_coefficient_mJ_per_K2_per_mol_of_atoms": 0.3, "density_g_per_cm3": 10.59, "volume_Å3_per_atom": 15.84, "magnetic_order": "none", "formation_energy_with_spin_orbit_eV_per_atom": -0.33, "band_gap_with_spin_orbit_eV": 0.0, "states_at_fermi_level_with_spin_orbit_per_eV_per_atom": 0.13, "dimensions_of_bonding": 3, "is_polar": false, "nearest_neighbours_Å": {"Ru–Sn": 2.73, "Ti–Ru": 2.73}, "neighbours": {"Ti": "8 Ru at 2.73 Å and 6 Sn (2 at 3.12 and 4 at 3.17 Å)", "Ru": "6 Sn (4 at 2.73 and 2 at 2.78 Å), 2 Ti at 2.73 Å and 6 Ru (1 at 3.12, 4 at 3.17 and 1 at 3.20 Å)", "Sn1": "8 Ru at 2.73 Å, 4 Ti at 3.17 Å and 2 Sn at 3.21 Å", "Sn2": "8 Ru (4 at 2.73 and 4 at 2.78 Å), 1 Ti at 3.12 Å and 5 Sn (4 at 3.17 and 1 at 3.21 Å)"}, "lowest_mixture_of_other_formulas": [{"formula": "Ru2TiSn", "space_group": "Fm-3m", "share_of_atoms": 0.5, "formation_energy_eV_per_atom": -0.648, "structure_is_from": "the Materials Project"}, {"formula": "Ru2Sn3", "space_group": "P-4c2", "share_of_atoms": 0.417, "formation_energy_eV_per_atom": -0.151, "structure_is_from": "the Materials Project"}, {"formula": "Ru", "share_of_atoms": 0.083}], "energy_above_that_mixture_meV_per_atom": 52}, "structure": {"cell": {"a": 4.476, "c": 12.647}, "sites": [["Ti", "2a", 0, 0, 0], ["Ru", "8g", 0, 0.5, 0.1233], ["Sn", "2b", 0, 0, 0.5], ["Sn", "4e", 0, 0, 0.2464]], "relaxed_in": "r²SCAN", "before_relaxation": {"source": "a calculated one from the Alexandria database", "space_group": "I4/mmm", "cell": {"a": 4.511, "c": 12.759}, "sites": [["Ti", "2a", 0, 0, 0], ["Ru", "8g", 0, 0.5, 0.1228], ["Sn", "2b", 0, 0, 0.5], ["Sn", "4e", 0, 0, 0.2464]]}}, "notes_on_the_results": {"notes": ["No lower state came from starting with parallel spins.", "It has no gap, as the valence and conduction bands overlap, by at least 0.52 eV.", "With spin–orbit coupling it has no gap, as the valence and conduction bands overlap by at least 0.44 eV. Without it there is none, as they overlap by at least 0.52 eV. The two overlaps come from different k-points, so a change in them needn't all be the coupling's."]}, "run_times": {"relaxation_and_ground_state": ["The learned potential PET-MAD, first guess at the structure, which DFT may not use (8 atoms): 11 s on 4 vCPUs (AMD EPYC).", "r²SCAN single point, 5 runs (8 atoms): from 5 s (243 k-points, light settings) to 15 s (800 k-points) on 4 vCPUs (AMD EPYC), summing to 48 s.", "r²SCAN relaxation (8 atoms, 288 k-points, 5 steps): 15 s on 4 vCPUs (AMD EPYC).", "r²SCAN single point with band energies, 3 runs (8 atoms, 400 k-points): from 15 s (bands at 44 k-points) to 22 s (bands at 172 k-points) on 4 vCPUs (AMD EPYC), summing to 54 s.", "r²SCAN single point with band energies (8 atoms, 400 k-points, bands at 547 k-points): 13 s on 16 vCPUs (AMD EPYC).", "r²SCAN single point with density of states (8 atoms, 147 k-points, 1,176-point k-mesh for the density of states): 16 s on 4 vCPUs (AMD EPYC).", "r²SCAN+SOC single point with density of states (8 atoms, 147 k-points, 1,176-point k-mesh for the density of states): 17 s on 16 vCPUs (AMD EPYC).", "r²SCAN+SOC single point with band energies (8 atoms, 147 k-points, bands at 10 k-points): 16 s on 4 vCPUs (AMD EPYC).", "Together these used 19 vCPU-minutes."]}}